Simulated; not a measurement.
{"formula": "Li6WAs4", "space_group": "P6_3mc", "property": "relaxed structure and formation energy", "method": {"name": "r²SCAN", "program": "dft", "known_error": "On compounds other than oxides and halides in our tests, it missed measured formation enthalpies by 0.06 eV per atom and volumes by 1.6% on average. Its competing phases and elements may have used any of our builds. Put on one zero, their energies agreed within 0.13 meV per atom in nine of ten, but about one magnetic run in fifty ended in another state."}, "notes": ["A learned potential took the relaxation's first steps, and DFT finished it. No distortion of lower symmetry was looked for, except any that an order of spins or orbitals brings, so the crystal may be unstable against one.", "The values with spin–orbit coupling rest on a further run, with no atom moved. All the others leave it out.", "The hull is built from a list of measured and predicted phases of these elements, in the same method. Most of those were relaxed by a learned potential and then loosely by DFT, which in a few left the potential's cell as it was.", "In our tests the cohesive energies of 22 transition metals missed by 0.4 eV per atom on average, and a compound carries its elements' errors in proportion.", "A label such as Li1 counts that element's sites, in the structure's order.", "The formation energy is relative to bcc Li, bcc W and black As (not its usual form).", "Our list of phases has no other structure of this formula, so none was compared.", "The gap in r²SCAN is typically 20 to 30% too narrow, by our tests."], "values": {"formation_energy_eV_per_atom": -0.639, "energy_above_hull_meV_per_atom": 0, "cohesive_energy_eV_per_atom": 3.27, "band_gap_eV": 1.31, "gap_is_direct": false, "least_direct_gap_eV": 1.38, "density_g_per_cm3": 4.13, "volume_Å3_per_atom": 19.18, "magnetic_order": "none", "formation_energy_with_spin_orbit_eV_per_atom": -0.636, "band_gap_with_spin_orbit_eV": 1.26, "least_direct_gap_with_spin_orbit_eV": 1.37, "dimensions_of_bonding": 3, "is_polar": true, "nearest_neighbours_Å": {"W–As": 2.37, "Li–As": 2.62}, "neighbours": {"Li1": "4 As (2 at 2.62, 1 at 2.64 and 1 at 2.65 Å) [LiAs₄ tetrahedron, angles 94 to 124°]", "Li2": "5 As (1 at 2.67, 2 at 2.75 and 2 at 3.12 Å), 2 Li at 2.98 Å and 2 W at 3.09 and 3.17 Å [1 more As at 3.34 Å]", "W": "4 As (3 at 2.37 and 1 at 2.39 Å) [WAs₄ tetrahedron]", "As1": "1 W at 2.39 Å and 6 Li (3 at 2.65 and 3 at 2.67 Å)", "As2": "1 W at 2.37 Å and 7 Li (5 at 2.62 to 2.75 and 2 at 3.12 Å)"}, "lowest_mixture_of_other_formulas": [{"formula": "Li3As", "space_group": "P6_3/mmc", "share_of_atoms": 0.636, "formation_energy_eV_per_atom": -0.823, "structure_is_from": "the Materials Project"}, {"formula": "W2As3", "space_group": "C2/m", "share_of_atoms": 0.227, "formation_energy_eV_per_atom": -0.098, "structure_is_from": "the Materials Project"}, {"formula": "LiAs", "space_group": "P2_1/c", "share_of_atoms": 0.136, "formation_energy_eV_per_atom": -0.572, "structure_is_from": "the Materials Project"}], "energy_above_that_mixture_meV_per_atom": -16}, "structure": {"cell": {"a": 8.537, "c": 6.687}, "sites": [["Li", "6c", 0.1575, 0.8425, 0], ["Li", "6c", 0.466, 0.534, 0.3471], ["W", "2b", "1/3", "2/3", 0.7187], ["As", "2b", "1/3", "2/3", 0.0761], ["As", "6c", 0.1808, 0.8192, 0.6085]], "relaxed_in": "r²SCAN", "before_relaxation": {"source": "a guess, made by putting other elements into another crystal's structure, and relaxing or resizing it with learned potentials", "space_group": "P6_3mc", "cell": {"a": 8.535, "c": 6.622}, "sites": [["Li", "6c", 0.1555, 0.8445, 0], ["Li", "6c", 0.4659, 0.5341, 0.3451], ["W", "2b", "1/3", "2/3", 0.7208], ["As", "2b", "1/3", "2/3", 0.0796], ["As", "6c", 0.1812, 0.8188, 0.6064]]}}, "notes_on_the_results": {"notes": ["Through its 4 As, Li1 shares edges with 4 Li and 1 W, and corners with 15 Li (Li–As–Li 101 to 157°) and 2 W. Through its 5 As, Li2 shares edges with 8 Li and 2 W, and corners with 13 Li (Li–As–Li 111 to 157°) and 1 W. Through its 4 As, W shares edges with 9 Li, and corners with 9 Li.", "The relaxed crystal is itself among the listed phases, one built by analogy with a form of Na₆WP₄.", "No moments survive from a start with parallel spins.", "The band gap is indirect, from Γ to L. The least direct gap lies at Γ."]}, "run_times": {"relaxation_and_ground_state": ["The learned potential PET-MAD, first guess at the structure, which DFT may not use (22 atoms): 8 s on 4 vCPUs (AMD EPYC).", "r²SCAN single point, 3 runs (22 atoms): from 15 s (3×3×3 k-mesh) to 45 s (150 k-points) on 4 vCPUs (Intel Xeon), summing to 1.8 min.", "r²SCAN relaxation (22 atoms, 36 k-points, 6 steps): 37 s on 4 vCPUs (Intel Xeon).", "r²SCAN single point with band energies (22 atoms, 36 k-points, bands at 40 k-points): 12 s on 16 vCPUs (Intel Xeon).", "r²SCAN single point with band energies (22 atoms, 36 k-points, bands at 18 k-points): 28 s on 4 vCPUs (Intel Xeon).", "r²SCAN+SOC single point with band energies (22 atoms, 3×3×3 k-mesh, bands at 8 k-points): 26 s on 16 vCPUs (Intel Xeon).", "Together these used 22 vCPU-minutes."]}}